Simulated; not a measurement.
{"reaction": "HfCl2(OH)2 → HfCl(OH)2 + Cl", "what": "Loss of Cl from dichlorodihydroxohafnium as a radical, in the gas", "ligands": {"OH": "hydroxo"}, "about": "Each species is calculated as one uncharged molecule in vacuum, in its lowest form found, whatever its form in a real solid, liquid or vapour. Molecules are chosen to fill series, and some have never been made.", "series": ["Loss of Cl from MCl2(OH)2 as a radical, in the gas", "Loss of X from Hf(OH)2X2 as a radical, in the gas", "Loss of Cl from HfCl2Z2 as a radical, in the gas", "Loss of Cl from HfClₙ(OH)₄₋ₙ as a radical, in the gas"], "method": {"program": "The DFT code, in Gaussian basis sets, with all electrons and scalar relativity (X2C).", "structures": "Shapes, conformers and spins were searched with the learned potential OrbMol-v2. The lowest few of each spin were then relaxed in PBE0-D3(BJ), which also gave the harmonic vibrations. That used x2c-TZVPPall on C and H, and the energies' basis on other atoms.", "energies": "Single points on those structures, each with a search for lower electronic states, in x2c-TZVPPall (quadruple zeta from K on) with added diffuse functions, and with no counterpoise correction. Open shells are unrestricted, and so is a singlet where that lowers it. Each species has the spin that is lowest in ωB97M-V, which is the main method. ωB97M(2) is a double hybrid. Its second-order term can fail badly for a partly filled d shell, above all in the first row.", "CCSD(T)": "On restricted Hartree–Fock orbitals, in x2c-TZVPPall, plus MP2's change on going to x2c-QZVPPall with added diffuse functions. Hf to Hg instead have cc-pwCVTZ-PP and cc-pwCVQZ-PP, with core potentials. The valence is correlated, with any shells just under it, and the rest is frozen. It isn't extrapolated to a complete basis.", "thermal_terms": "An ideal gas at 1 bar, of rigid rotors with PBE0-D3(BJ)'s unscaled harmonic vibrations. The entropy of modes under about 100 cm⁻¹ is damped by Grimme's formula. Only one conformer counts, so entropies and free energies of floppy molecules are rough. All the methods share these terms, and the spin–orbit shift.", "charges_and_bond_orders": "Intrinsic charges and spin populations come from the DFT code's own form of intrinsic atomic orbitals, and bond orders are Wiberg–Mayer indices in similar orbitals.", "spin_orbit_coupling": "Its shift is that of self-consistent two-component PBE0, in a triple-zeta basis with spin–orbit core potentials on heavy atoms. A light degenerate radical has its first-order lowering instead, and a free F, Cl or Br atom has its hydride's shift plus that lowering (an atom's from the DFT code's built-in PBE atom)."}, "check_against_measurements": "This reaction counts as unchecked, as the check had too few cases like it. On 30 measured transition metals' bond enthalpies (nearly all to F, Cl or methyl, and none of them to Zr or Hf), ωB97M-V is off by a mean of 18 kJ/mol (4.8%), and passes the marks that were set beforehand.", "check_of_the_search": "Of 139 random reactions that were searched again, with 2.5 times the effort and other random starts, 0 of 263 species and 2 of 32 saddles came out over 4 kJ/mol lower. The largest fall in a barrier was 41 kJ/mol (13%). The reaction enthalpies moved by a mean of 0.1 kJ/mol (0.04%). That leaves out 1 whose repeat hadn't ended.", "products_less_reactants": {"enthalpy_at_298_K_kJ_per_mol": {"ωB97M-V": 513.9, "PBE0-D3(BJ)": 505.7, "r²SCAN-D4": 510.9, "ωB97M(2)": 509.1, "CCSD(T)": 509.3}, "agreement": "The 5 values agree on its sign. They span 8 kJ/mol, or 2% of ωB97M-V's.", "its_parts_kJ_per_mol": {"ωB97M-V electronic energy": 519.4, "spin–orbit shift": -3.8, "PBE0-D3(BJ) zero-point energy": -3.3, "heating to 298 K": 1.5}, "PBE0-D3(BJ)_entropy_at_298_K_J_per_mol_K": 132, "ωB97M-V_Gibbs_energy_at_1_bar_kJ_per_mol": {"298 K": 475, "500 K": 448, "700 K": 422}, "D3(BJ)_dispersion's_part_of_PBE0's_value_kJ_per_mol": 5.9}, "the_broken_bond_in_PBE0-D3(BJ)": {"ligand": "Cl", "distances_Å": {"Hf–Cl": 2.341}, "bond_order": 0.96, "relaxed_force_constant_N_per_m": 234, "ligand's_intrinsic_charge_e": -0.39, "ligand's_Bader_charge_e": -0.66, "electronic_energy_to_part_the_unrelaxed_fragments_kJ_per_mol": 535, "their_relaxation_afterwards_kJ_per_mol": {"the rest": -24, "the ligand": 0}}, "ceilings_on_the_rate": {"method": "A rough ceiling, as no path was searched: the equilibrium constant, times the rate at which the two products would rejoin if every collision of hard spheres 5 Å across did so, and at most kT/h. A barrier to rejoining, a change of spin or the need to line up makes the real rate lower, perhaps by powers of ten. It's the forward rate alone, in the high-pressure limit, so a small molecule at a reactor's pressure can be far slower, and a surface far faster. The rates aren't checked against measurements, and an error of 10 kJ/mol changes one 8-fold at 300 °C. The methods share their entropies, whose error can be tenfold too, and isn't in the spread.", "200 °C": {"log10_of_the_rate_per_s": {"ωB97M-V": -40.0, "PBE0-D3(BJ)": -39.1, "r²SCAN-D4": -39.7, "ωB97M(2)": -39.5, "CCSD(T)": -39.5}, "spread_across_methods_in_powers_of_ten": 0.9, "in_ωB97M-V": {"set_by": "the products' parting", "ΔH_kJ_per_mol": 514, "log10_of_the_prefactor_of_exp(−ΔH/RT)_per_s": 16.7}}, "300 °C": {"log10_of_the_rate_per_s": {"ωB97M-V": -30.2, "PBE0-D3(BJ)": -29.4, "r²SCAN-D4": -29.9, "ωB97M(2)": -29.7, "CCSD(T)": -29.7}, "spread_across_methods_in_powers_of_ten": 0.7, "in_ωB97M-V": {"set_by": "the products' parting", "ΔH_kJ_per_mol": 513, "log10_of_the_prefactor_of_exp(−ΔH/RT)_per_s": 16.6}}, "400 °C": {"log10_of_the_rate_per_s": {"ωB97M-V": -23.2, "PBE0-D3(BJ)": -22.6, "r²SCAN-D4": -23.0, "ωB97M(2)": -22.9, "CCSD(T)": -22.9}, "spread_across_methods_in_powers_of_ten": 0.6, "in_ωB97M-V": {"set_by": "the products' parting", "ΔH_kJ_per_mol": 513, "log10_of_the_prefactor_of_exp(−ΔH/RT)_per_s": 16.6}}}, "species": [{"species": "HfCl2(OH)2", "name": "dichlorodihydroxohafnium", "formula": "H2Cl2HfO2", "spin": "singlet", "starts_relaxed": {"by the learned potential": 32, "by DFT, until clearly higher": 3}, "in_PBE0-D3(BJ)": {"bonds_to_the_centre": [{"ligand": "Cl", "count": 2, "distances_Å": {"Hf–Cl": 2.341}, "bond_order": 0.96, "relaxed_force_constant_N_per_m": 234, "ligand's_intrinsic_charge_e": -0.39}, {"ligand": "OH", "count": 2, "distances_Å": {"Hf–O": 1.886}, "bond_order": 1.09, "relaxed_force_constant_N_per_m": 326, "ligand's_intrinsic_charge_e": -0.34}], "angles_degrees": {"Cl–Hf–Cl": [110], "Cl–Hf–O": [109], "O–Hf–O": [111]}, "centre's_charge_e": {"intrinsic": 1.46, "Bader": 2.6}, "dipole_moment_D": 3.87, "highest_filled_level_eV": -8.97, "orbital_gap_eV": 8.23, "zero_point_energy_kJ_per_mol": 70.1, "entropy_at_298_K_J_per_mol_K": 401, "strongest_harmonic_infrared_bands_[cm⁻¹,km/mol]": [[230, 244], [265, 117], [374, 143], [716, 151], [4028, 600]], "atoms_Å": "Hf 0.000 0.000 0.000; Cl -2.154 -0.733 0.552; Cl 1.250 0.389 1.940; O -0.133 1.609 -0.975; H -0.105 2.313 -1.612; O 0.856 -1.332 -1.022; H 1.294 -1.879 -1.664"}}, {"species": "HfCl(OH)2", "name": "chlorodihydroxohafnium", "formula": "H2ClHfO2", "spin": "doublet", "⟨S²⟩_in_ωB97M-V": 0.751, "starts_relaxed": {"by the learned potential": 32, "by DFT, until clearly higher": 5}, "in_PBE0-D3(BJ)": {"bonds_to_the_centre": [{"ligand": "Cl", "count": 1, "distances_Å": {"Hf–Cl": 2.351}, "bond_order": 0.93, "relaxed_force_constant_N_per_m": 219, "ligand's_intrinsic_charge_e": -0.43}, {"ligand": "OH", "count": 2, "distances_Å": {"Hf–O": 1.894}, "bond_order": 1.08, "relaxed_force_constant_N_per_m": 398, "ligand's_intrinsic_charge_e": -0.36}], "angles_degrees": {"Cl–Hf–O": [120], "O–Hf–O": [120]}, "centre's_charge_e": {"intrinsic": 1.15, "Bader": 2.07}, "centre's_intrinsic_spin_population": 1.04, "dipole_moment_D": 3.37, "highest_filled_level_eV": -5.13, "orbital_gap_eV": 3.37, "zero_point_energy_kJ_per_mol": 66.8, "entropy_at_298_K_J_per_mol_K": 368, "strongest_harmonic_infrared_bands_[cm⁻¹,km/mol]": [[254, 180], [320, 174], [703, 164], [722, 81], [4030, 508]], "atoms_Å": "Hf 0.000 0.000 0.000; Cl -1.683 1.581 0.442; O 0.648 -1.111 1.390; H 1.060 -1.726 1.986; O 0.718 -0.167 -1.744; H 1.162 -0.347 -2.565"}}, {"species": "Cl", "name": "chlorine atom", "formula": "Cl", "smiles": "[Cl]", "spin": "doublet", "⟨S²⟩_in_ωB97M-V": 0.752}], "run_times": ["search over shapes, conformers and spins, with the learned potential OrbMol-v2, 2 runs (6 to 7 atoms): 35 s each on 4 vCPUs (AMD EPYC).", "PBE0-D3(BJ) relaxations and vibrations, in the DFT code, 3 runs (1 to 7 atoms): 5 to 755 s each on 4 vCPUs (AMD EPYC, Intel Xeon).", "single points in four functionals, with PBE0's charges and bond orders, in the DFT code, 3 runs (1 to 7 atoms): 7 to 120 s each on 4 vCPUs (AMD EPYC, Intel Xeon).", "PBE0 single points without and with spin–orbit coupling, in the DFT code, 3 runs (2 to 7 atoms): 3 to 24 s each on 4 vCPUs (AMD EPYC).", "CCSD(T) in a triple-zeta basis, and MP2 in a quadruple-zeta one, in the DFT code (7 atoms): 51 s on 16 vCPUs (AMD EPYC).", "CCSD(T) in a triple-zeta basis, and MP2 in a quadruple-zeta one, in the DFT code (6 atoms): 209 s on 8 vCPUs (AMD EPYC).", "CCSD(T) in a triple-zeta basis, and MP2 in a quadruple-zeta one, in the DFT code (1 atoms): 4 s on 4 vCPUs (AMD EPYC).", "PBE0-D3(BJ) single points of the two unrelaxed fragments, in the DFT code (6 atoms): 17 s on 4 vCPUs (AMD EPYC)."]}